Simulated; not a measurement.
{"formula": "CuMg9O10", "space_group": "C2/m", "property": "magnetic ground state among collinear orders", "method": {"name": "r²SCAN", "program": "dft", "known_error": "On insulators without a U in our tests, it told rightly whether a magnet has a net moment or is an antiferromagnet in 124 of 135, missed measured ordered moments by 0.4 μB on average, and gave an order to 9 of 22 that really have none."}, "notes": ["The moments are spins alone, and a site's is that within a sphere whose radius is about 0.4 of its atom's shortest bond.", "A label such as O2 counts that element's sites, in the structure's order."], "caution": "Some of these results are doubtful; see the notes after them.", "values": {"magnetic_order": "antiferromagnetic", "kind_of_order_is_decided_in_this_method": true, "net_moment_μB_per_formula_unit": 0.0, "site_moments_μB": {"Cu": [0.68, -0.68], "O2": [0.08, -0.08], "O5": [0.06, -0.06]}, "list_of_orders": [{"order": "the ground state's order (spins opposed in none of the Cu–Cu pairs at 2.99 Å, all at 6.59 Å and all at 9.90 Å)", "energy_meV_per_magnetic_atom": -1.4}, {"order": "spins opposed in none of the Cu–Cu pairs at 2.99 Å, all at 6.59 Å and none at 9.90 Å", "energy_meV_per_magnetic_atom": -1.4}, {"order": "spins opposed in none of the Cu–Cu pairs at 2.99 Å, none at 6.59 Å and all at 9.90 Å", "energy_meV_per_magnetic_atom": -0.1}, {"order": "parallel spins", "energy_meV_per_magnetic_atom": 0}, {"order": "spins opposed in all of the Cu–Cu pairs at 2.99 Å, half at 6.59 Å and all at 9.90 Å", "energy_meV_per_magnetic_atom": 2.9}]}, "structure": {"cell": {"a": 12.826, "b": 2.993, "c": 9.899, "beta": 101.32}, "sites": [["Cu", "2a", 0, 0, 0], ["Mg", "2d", 0, 0.5, 0.5], ["Mg", "4i", 0.1009, 0, 0.3022], ["Mg", "4i", 0.1995, 0, 0.6004], ["Mg", "4i", 0.3023, 0, 0.898], ["Mg", "4i", 0.403, 0, 0.2004], ["O", "4i", 0.0498, 0, 0.6493], ["O", "4i", 0.1468, 0, 0.9523], ["O", "4i", 0.2517, 0, 0.2484], ["O", "4i", 0.3491, 0, 0.5487], ["O", "4i", 0.4468, 0, 0.8408]], "relaxed_in": "r²SCAN", "starting_structure": "a calculated one from the Materials Project"}, "ground_state": {"method": "r²SCAN", "program": "dft", "energy_above_hull_meV_per_atom": 29}, "notes_on_the_results": {"notes": ["By their coarse meshes of k-points, the list's energies can be several meV off.", "Spins are parallel out to 5.99 Å, and opposed in all of the Cu–Cu pairs at 6.59 Å and in all at 7.83 Å.", "This is the lowest state found from eight collinear starts. The list's distances and energies, per Cu, are from rougher runs with fewer k-points, on the structure relaxed from parallel spins. With the full k-points, and relaxed only where that promised a gain, this state lies 1.6 meV per Cu below parallel spins. The list leaves out further states, from +0.5 up.", "Without a U, the gap in r²SCAN of a compound with moments on an open d shell can be several times too narrow."]}}